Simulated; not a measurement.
{"formula": "Pr2Ni7P4", "space_group": "Pmn2_1", "property": "relaxed structure and formation energy", "method": {"name": "r²SCAN", "program": "our DFT code", "known_error": "On compounds of trivalent lanthanides with 4f in the core in our tests, it missed measured volumes by 1.5% and five formation enthalpies by 0.1 eV per atom on average. Its competing phases and elements may have used any of our builds. Put on one zero, their energies agreed within 0.13 meV per atom in nine of ten, but about one magnetic run in fifty ended in another state."}, "notes": ["A learned potential took the relaxation's first steps, and DFT finished it. No distortion of lower symmetry was looked for, except any that an order of spins or orbitals brings, so the crystal may be unstable against one.", "The hull is built from a list of measured and predicted phases of these elements, in the same method. Most of those were relaxed by a learned potential and then loosely by DFT, which in a few left the potential's cell as it was.", "The states at the Fermi level are averaged over about 0.1 eV.", "A label such as Pr1 counts that element's sites, in the structure's order.", "The formation energy is relative to double hcp Pr, ferromagnetic fcc Ni and black P (measured enthalpies usually start from red P or else from white P, which lies higher).", "Our list of phases has no other structure of this formula, so none was compared.", "Pr is calculated as trivalent, with its 4f electrons held in the core, so their moment and levels are left out. Its PAW file is pslibrary's, regenerated with an added f projector that was set by agreement with VASP.", "Holding 4f in the core leaves false steps in formation energy from one lanthanide to the next. The energy above the hull mostly cancels these steps. A frozen 4f shell overstates the lanthanides' contraction."], "caution": "Some of these results are doubtful; see the notes after them.", "structure": {"cell": {"a": 3.723, "b": 9.253, "c": 10.664}, "sites": [["Pr", "2a", 0, 0.0736, 0], ["Pr", "2a", 0, 0.4277, 0.2027], ["Ni", "2a", 0, 0.0689, 0.6941], ["Ni", "2a", 0, 0.0872, 0.3086], ["Ni", "2a", 0, 0.3148, 0.7763], ["Ni", "2a", 0, 0.4116, 0.514], ["Ni", "2a", 0, 0.6583, 0.4366], ["Ni", "2a", 0, 0.729, 0.8902], ["Ni", "2a", 0, 0.7487, 0.1146], ["P", "2a", 0, 0.179, 0.5045], ["P", "2a", 0, 0.4839, 0.9217], ["P", "2a", 0, 0.8298, 0.7039], ["P", "2a", 0, 0.8383, 0.299]], "relaxed_in": "r²SCAN", "before_relaxation": {"source": "a measured one from the Crystallography Open Database", "space_group": "Pmn2_1", "cell": {"a": 3.773, "b": 9.239, "c": 10.434}, "sites": [["Pr", "2a", 0, 0.0616, 0], ["Pr", "2a", 0, 0.4359, 0.2177], ["Ni", "2a", 0, 0.0637, 0.6919], ["Ni", "2a", 0, 0.0992, 0.3016], ["Ni", "2a", 0, 0.3054, 0.7826], ["Ni", "2a", 0, 0.4154, 0.5228], ["Ni", "2a", 0, 0.6744, 0.4831], ["Ni", "2a", 0, 0.7198, 0.8943], ["Ni", "2a", 0, 0.7459, 0.1263], ["P", "2a", 0, 0.1712, 0.5071], ["P", "2a", 0, 0.4622, 0.9363], ["P", "2a", 0, 0.8133, 0.6822], ["P", "2a", 0, 0.8414, 0.3154]]}}, "values": {"formation_energy_eV_per_atom": -0.872, "energy_above_hull_meV_per_atom": 1, "band_gap_eV": 0.0, "states_at_fermi_level_per_eV_per_atom": 0.53, "unenhanced_sommerfeld_coefficient_mJ_per_K2_per_mol_of_atoms": 1.24, "density_g_per_cm3": 7.38, "volume_Å3_per_atom": 14.13, "magnetic_order_without_4f_moments": "none", "dimensions_of_bonding": 3, "is_polar": true, "nearest_neighbours_Å": {"Ni–P": 2.13, "Pr–P": 2.95}, "neighbours": {"Pr1": "6 P (2 at 2.95, 2 at 2.99 and 2 at 3.00 Å), 11 Ni at 3.08 to 3.40 Å and 3 Pr (2 at 3.72 and 1 at 3.93 Å) [PrP₆ trigonal prism; 3 more P at 3.86 to 3.89 Å]", "Pr2": "5 P (2 at 3.02, 1 at 3.04 and 2 at 3.10 Å), 12 Ni at 3.09 to 3.49 Å and 3 Pr (2 at 3.72 and 1 at 3.93 Å) [2 more P at 3.94 to 3.96 Å]", "Ni1": "4 P (1 at 2.21, 1 at 2.26 and 2 at 2.34 Å), 5 Ni (1 at 2.44 and 4 at 2.65 Å) and 3 Pr (2 at 3.08 and 1 at 3.26 Å) [NiP₄ tetrahedron, angles 105 to 119°]", "Ni2": "4 P (1 at 2.26, 2 at 2.30 and 1 at 2.31 Å), 4 Ni (2 at 2.65 and 2 at 2.67 Å) and 4 Pr (2 at 3.14, 1 at 3.29 and 1 at 3.35 Å) [NiP₄ tetrahedron, angles 108 to 115°]", "Ni3": "3 P (1 at 2.20 and 2 at 2.35 Å), 5 Ni (1 at 2.44, 2 at 2.54 and 2 at 2.60 Å) and 3 Pr (2 at 3.12 and 1 at 3.27 Å) [1 more P at 3.16 Å]", "Ni4": "3 P (1 at 2.15 and 2 at 2.32 Å), 6 Ni at 2.43 to 2.94 Å and 3 Pr (2 at 3.12 and 1 at 3.32 Å)", "Ni5": "3 P (1 at 2.22 and 2 at 2.28 Å), 3 Ni (1 at 2.43 and 2 at 2.54 Å) and 5 Pr (2 at 3.17, 1 at 3.28 and 2 at 3.49 Å)", "Ni6": "4 P (1 at 2.19, 1 at 2.29 and 2 at 2.38 Å), 5 Ni (1 at 2.40, 2 at 2.63 and 2 at 2.67 Å) and 2 Pr at 3.09 Å [NiP₄ tetrahedron, angles 103 to 124°]", "Ni7": "3 P (1 at 2.13 and 2 at 2.30 Å), 7 Ni at 2.40 to 2.65 Å and 2 Pr at 3.12 and 3.24 Å", "P1 and P4": "7 Ni at 2.13 to 2.38 Å and 2 Pr at 2.95 to 2.99 Å", "P2": "6 Ni at 2.20 to 2.32 Å and 3 Pr (1 at 3.04 and 2 at 3.10 Å)", "P3": "4 Ni (1 at 2.19, 1 at 2.21 and 2 at 2.30 Å) and 4 Pr (2 at 3.00 and 2 at 3.02 Å)"}, "lowest_mixture_of_other_formulas": [{"formula": "PrNi5P3", "space_group": "Cmcm", "share_of_atoms": 0.433, "formation_energy_eV_per_atom": -0.843, "structure_is_by_analogy": true}, {"formula": "Pr2Ni12P5", "space_group": "P2_1/m", "share_of_atoms": 0.365, "formation_energy_eV_per_atom": -0.705, "structure_is_from": "the Materials Project"}, {"formula": "PrNiP", "space_group": "P6_3/mmc", "share_of_atoms": 0.202, "formation_energy_eV_per_atom": -1.243}], "energy_above_that_mixture_meV_per_atom": 1}, "measured": ["Measured at an unlisted temperature: a = 3.773 Å, b = 9.239 Å and c = 10.434 Å (Journal of Alloys and Compounds 323, 498, 2001; COD 1525599). The relaxed volume is 1.0% larger. In the measured cell, the relaxed fractional coordinates put the farthest atom 0.43 Å from its measured place. One Ni atom's 3 nearest Ni in the measured crystal lie at a mean of 2.69 Å, and in the relaxed one the same atoms lie at a mean of 2.50 Å. One Ni atom's 4 nearest P in the measured crystal lie at a mean of 2.35 Å, and in the relaxed one the same atoms lie at a mean of 2.51 Å. Either the calculation or the measurement may be at fault, since published coordinates are often much less sure than the cell.", "Measured: volume 13.99 Å³/atom (diffraction)."], "notes_on_the_results": {"notes": ["The crystal's relaxation moved far from the starting structure.", "Through its 6 P, Pr1 shares faces with 2 Pr, edges with 1 Pr and 9 Ni, and corners with 2 Pr (Pr–P–Pr 128°) and 18 Ni. Through its 5 P, Pr2 shares edges with 3 Pr and 5 Ni, and corners with 6 Pr (Pr–P–Pr 128 to 142°) and 16 Ni. Through its 3 to 4 P, each Ni shares edges with 1 to 4 Pr and 3 to 5 Ni, and corners with 4 to 6 Pr and 10 to 12 Ni (Ni–P–Ni 71 to 150°).", "No lower state came from starting with parallel or opposed spins."]}, "run_times": {"relaxation_and_ground_state": ["The learned potential PET-OMat, first guess at the structure, which DFT may not use (26 atoms): 7 s on 4 vCPUs (Intel Xeon).", "Our DFT code, r²SCAN single point, 4 runs (26 atoms): from 31 s (96 k-points, light settings) to 96 s (36 k-points, spin-polarised) on 4 vCPUs (AMD EPYC), summing to 3.4 min.", "Our DFT code, r²SCAN single point, 9 runs: from 21 s (26 atoms, 240 k-points) to 1.7 min (52 atoms, 48 k-points, spin-polarised, light settings) on 16 vCPUs, summing to 7.3 min.", "Our DFT code, r²SCAN relaxation (26 atoms, 108 k-points, 8 steps): 55 s on 16 vCPUs (AMD EPYC).", "Our DFT code, r²SCAN single point with band energies (26 atoms, 126 k-points, bands at 147 k-points): 78 s on 16 vCPUs (AMD EPYC).", "Together these used 2.8 vCPU-hours."]}}